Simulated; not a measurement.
{"formula": "Ag2Mn2GeS6", "space_group": "C2/m", "property": "relaxed structure and formation energy", "method": {"name": "r²SCAN", "program": "dft", "known_error": "On compounds other than oxides and halides in our tests, it missed measured formation enthalpies by 0.06 eV per atom and volumes by 1.6% on average. Its competing phases and elements may have used one too. Put on one zero, their energies agreed within 0.13 meV per atom in nine of ten, but about one magnetic run in fifty ended in another state."}, "notes": ["A learned potential took the relaxation's first steps, and DFT finished it. No distortion of lower symmetry was looked for, except any that an order of spins or orbitals brings, so the crystal may be unstable against one.", "The hull is built from a list of measured and predicted phases of these elements, in the same method. Most of those were relaxed by a learned potential and then loosely by DFT, which in a few left the potential's cell as it was.", "In our tests the cohesive energies of 22 transition metals missed by 0.4 eV per atom on average, and a compound carries its elements' errors in proportion.", "A label such as S1 counts that element's sites, in the structure's order.", "Our list of phases has no other structure of this formula, so none was compared.", "Its gap is called direct or indirect in the zone of the magnetic cell, which is twice as large as the crystal's primitive cell and folds its bands.", "r²SCAN can choose the wrong magnetic order, or give one to a crystal that really has none."], "caution": "Some of these results are doubtful; see the notes after them.", "values": {"formation_energy_eV_per_atom": -0.531, "energy_above_hull_meV_per_atom": 61, "cohesive_energy_eV_per_atom": 3.6, "band_gap_eV": 0.31, "gap_is_direct": false, "least_direct_gap_eV": 0.45, "density_g_per_cm3": 4.57, "volume_Å3_per_atom": 19.52, "magnetic_order": "antiferromagnetic", "kind_of_order_is_decided_in_this_method": true, "net_moment_μB_per_formula_unit": 0.0, "dimensions_of_bonding": 3, "is_polar": false, "nearest_neighbours_Å": {"Mn–S": 2.37, "Ge–S": 2.38, "Ag–S": 2.46}, "neighbours": {"Ag": "6 S (2 at 2.46, 2 at 2.96 and 2 at 3.08 Å, the nearest two 175° apart)", "Mn": "6 S (2 at 2.37, 2 at 2.39 and 2 at 2.68 Å) [MnS₆ octahedron, uneven bonds, angles 85 to 97°]", "Ge": "6 S (4 at 2.38 and 2 at 2.48 Å) [GeS₆ octahedron]", "S1": "2 Mn at 2.37 Å, 1 Ge at 2.48 Å and 2 Ag at 2.96 Å", "S2": "1 Ge at 2.38 Å, 2 Mn at 2.39 and 2.68 Å and 2 Ag at 2.46 and 3.08 Å"}, "shortest_distances_of_other_pairs_Å": {"Ag–Ag": 3.23, "Mn–Mn": 3.36, "Mn–Ge": 3.45, "Ag–Ge": 3.72, "Ag–Mn": 3.82}, "lowest_mixture_of_other_formulas": [{"formula": "Ag2MnGeS4", "space_group": "Pna2_1", "share_of_atoms": 0.727, "formation_energy_eV_per_atom": -0.521, "structure_is_by_analogy": true}, {"formula": "MnS2", "space_group": "P-3m1", "share_of_atoms": 0.273, "formation_energy_eV_per_atom": -0.782, "structure_is_by_analogy": true}], "energy_above_that_mixture_meV_per_atom": 61}, "structure": {"cell": {"a": 6.373, "b": 10.261, "c": 6.699, "beta": 101.33}, "sites": [["Ag", "4g", 0, 0.1573, 0], ["Mn", "4h", 0, 0.3362, 0.5], ["Ge", "2c", 0, 0, 0.5], ["S", "4i", 0.7068, 0, 0.6958], ["S", "8j", -0.184, 0.1676, 0.2897]], "relaxed_in": "r²SCAN", "before_relaxation": {"source": "a calculated one from the Alexandria database", "space_group": "C2/m", "cell": {"a": 6.023, "b": 10.386, "c": 7.561, "beta": 105.33}, "sites": [["Ag", "4g", 0, 0.1754, 0], ["Mn", "4h", 0, 0.3397, 0.5], ["Ge", "2c", 0, 0, 0.5], ["S", "4i", 0.4034, 0, 0.675], ["S", "8j", 0.1196, 0.1762, 0.327]]}}, "notes_on_the_results": {"notes": ["The crystal's relaxation moved far from the starting structure.", "Through its 6 S, Ag shares edges with 3 Ag, 4 Mn and 2 Ge, and corners with 4 Mn and 2 Ge. Through its 6 S, Mn shares edges with 4 Ag, 3 Mn and 3 Ge, and corners with 4 Ag. Through its 6 S, Ge shares edges with 4 Ag and 6 Mn, and corners with 4 Ag.", "The formation energy is relative to fcc Ag, antiferromagnetic δ-Mn (lower in r²SCAN than its usual form), diamond Ge and orthorhombic S₈.", "Without a U, the gap in r²SCAN of a compound with moments on an open d shell can be several times too narrow."]}, "run_times": {"relaxation_and_ground_state": ["The learned potential PET-OMat, first guess at the structure, which DFT may not use (11 atoms): 9 s on 4 vCPUs (Intel Xeon).", "r²SCAN single point (11 atoms, 45 k-points, spin-polarised): 13 s on 4 vCPUs (AMD EPYC).", "r²SCAN single point, 23 runs (spin-polarised): from 10 s (11 atoms, 192 k-points, light settings) to 92 s (22 atoms, 224 k-points) on 16 vCPUs, summing to 10 min.", "r²SCAN relaxation, 5 runs (spin-polarised): from 18 s (11 atoms, 192 k-points, 2 steps) to 50 s (11 atoms, 160 k-points, 16 steps) on 16 vCPUs (AMD EPYC), summing to 2.7 min.", "r²SCAN single point with band energies, 3 runs (22 atoms, 224 k-points, spin-polarised): from 69 s (bands at 60 k-points) to 1.7 min (bands at 216 k-points) on 16 vCPUs (AMD EPYC), summing to 4.2 min.", "Together these used 4.6 vCPU-hours."]}}